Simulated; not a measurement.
{"formula": "Ca2PtRhO6", "space_group": "C2/m", "property": "lattice thermal conductivity", "of": {"temperature_K": 300}, "method": {"name": "the phonons' Boltzmann equation with three-phonon, four-phonon and isotope scattering but none by spins, and wave-like tunnelling between branches, on forces from r²SCAN", "program": "The DFT code, phono3py 4.13 and FourPhonon 1.3, with our own scripts for the force constants", "known_error": "In our test of r²SCAN near 300 K on 44 crystals that are bonded in three dimensions, it lay typically 13% above single crystals' measured values and 50% above polycrystals', and one in ten was off by a factor of 2. None of those was a metal or a magnet, or held hydrogen."}, "notes": ["The conductivity is a mean over directions, for the perfect lattice as it is at 0 K, whether or not that survives to this temperature.", "The force constants were fitted to the forces in 70 randomly displaced supercells, without the long-range forces of Born charges, for which the crystal's gap in r²SCAN is too narrow.", "The forces are those of the antiferromagnetic state that was calculated, at 0 K. Heat that the spins carry is left out, and so is their scattering of phonons. That scattering would lower the lattice's part, above all where the spins are disordered. In our test at 300 K, MnF₂, MnO and MnTe, and NiO and Fe₂O₃ with a U, came out at 0.7 to 1.4 times their measured conductivities, but Cr₂O₃ at 3.4 times.", "The strongest bonds set the cubic forces' share, which says little of a loosely held atom.", "The carriers' medians are weighted by the heat that each mode carries, and that of the free path needn't be the product of the other two. These medians follow whichever modes still carry the heat, so more scattering can raise them.", "The carriers' speed along a direction is only its part that way, and the figures that name no direction are of the mean.", "Branches are counted from the lowest at each wavevector.", "The phonons' mesh has 1,050 wavevectors, and a listed mode's share of the heat is that of all its equivalent wavevectors together. The modes nearest Γ also stand for the longer waves that the mesh misses, so their shares, and those of the lowest frequencies, depend on the mesh.", "Tunnelling between branches is in the conductivity, and is left out of the shares of the heat and of the medians.", "The grains' walls are taken to scatter every phonon. The values by axis within one grain include tunnelling.", "The crystal is taken as perfectly ordered, and any mixing of its elements on one kind of site, as in a solid solution, would usually lower the conductivity, and greatly if their masses differ widely.", "An element's sites are numbered in the order in which the structure lists them.", "The heat capacity and the diffusivity too are the vibrations' alone.", "Wavevectors q are in the reciprocal axes of the conventional cell.", "The values leave out spin–orbit coupling.", "The remaining notes are on the crystal's structure and ground state.", "The magnetic orders were compared without spin–orbit coupling, which is strong on Rh, and can change which is lowest.", "r²SCAN can choose the wrong magnetic order, or give one to a crystal that really has none."], "caution": "The crystal's structure or ground state is in some doubt; see the notes after the results.", "values": {"conductivity_W_per_m_K": 20, "conductivity_by_axis_W_per_m_K": {"a": 11, "b": 34, "c": 15}, "isotopically_pure_conductivity_W_per_m_K": 20, "conductivity_in_100_nm_grains_W_per_m_K": 13, "conductivity_by_axis_within_one_100_nm_grain_W_per_m_K": {"a": 5.7, "b": 24, "c": 8.6}, "frequency_below_which_heat_is_carried_in_100_nm_grains_cm-1": {"50%": 131, "90%": 306}, "percent_of_heat_by_the_lowest_three_branches_in_100_nm_grains": 57, "lattice_thermal_diffusivity_mm2_per_s": 7.1, "isochoric_heat_capacity_MJ_per_m3_K": 2.82, "heat_carriers": {"median_free_path_nm": 38, "median_speed_km_per_s": 3.3, "median_lifetime_ps": 12, "percent_of_heat_capacity_that_carries_half_the_heat": 2.3}, "heat_carriers_along_the_best_direction": {"median_speed_km_per_s": 2.8, "median_lifetime_ps": 9.3, "percent_of_heat_capacity_that_carries_half_the_heat": 3.1}, "heat_carriers_along_the_worst_direction": {"median_speed_km_per_s": 2.4, "median_lifetime_ps": 25, "percent_of_heat_capacity_that_carries_half_the_heat": 0.34}, "frequency_below_which_heat_is_carried_cm-1": {"50%": 101, "90%": 248}, "percent_of_heat_by_frequency_cm-1": {"0 to 50": 20, "50 to 100": 29, "100 to 150": 26, "150 to 200": 10, "200 to 250": 5, "250 to 300": 3, "300 to 350": 2, "over 350": 5}, "percent_of_heat_by_branch": {"1": 19, "2": 25, "3": 26, "4": 6, "5": 5, "6": 2, "7 to 30": 17}, "modes_that_carry_the_most_heat": [{"branch": 3, "at": "q = (1/5, 0, 0)", "equivalent_wavevectors": 2, "frequency_cm-1": 38, "speed_km_per_s": 5.6, "lifetime_ps": 140, "percent_of_heat": 3.0}, {"branch": 3, "at": "q = (0, 0, 1/7)", "equivalent_wavevectors": 2, "frequency_cm-1": 46, "speed_km_per_s": 6.9, "lifetime_ps": 92, "percent_of_heat": 2.8}, {"branch": 3, "at": "q = (0, 1/15, 0)", "equivalent_wavevectors": 2, "frequency_cm-1": 50, "speed_km_per_s": 7.0, "lifetime_ps": 66, "percent_of_heat": 2.3}, {"branch": 2, "at": "q = (1/5, 1/15, 0)", "equivalent_wavevectors": 4, "frequency_cm-1": 36, "speed_km_per_s": 3.7, "lifetime_ps": 130, "percent_of_heat": 2.1}, {"branch": 2, "at": "q = (0, 1/15, 1/7)", "equivalent_wavevectors": 4, "frequency_cm-1": 42, "speed_km_per_s": 4.4, "lifetime_ps": 74, "percent_of_heat": 1.7}, {"branch": 3, "at": "q = (0, 1/15, 1/7)", "equivalent_wavevectors": 4, "frequency_cm-1": 60, "speed_km_per_s": 6.0, "lifetime_ps": 39, "percent_of_heat": 1.6}, {"branch": 3, "at": "q = (1/5, 1/15, 0)", "equivalent_wavevectors": 4, "frequency_cm-1": 60, "speed_km_per_s": 6.2, "lifetime_ps": 25, "percent_of_heat": 1.1}, {"branch": 2, "at": "q = (1/5, 0, 1/7)", "equivalent_wavevectors": 2, "frequency_cm-1": 30, "speed_km_per_s": 3.2, "lifetime_ps": 130, "percent_of_heat": 0.8}], "heat_capacity_weighted_anharmonic_linewidth_percent_of_frequency": 0.86, "cubic_forces_at_classical_thermal_displacements_percent_of_harmonic": 14, "four_phonon_percent_of_heat_carrying_phonons_scattering": 3, "tunnelling_percent_of_conductivity": 1}, "structure": {"cell": {"a": 9.874, "b": 3.126, "c": 7.289, "beta": 90.42}, "sites": [["Ca", "4i", 0.2489, 0, 0.2572], ["Pt", "2a", 0, 0, 0], ["Rh", "2c", 0, 0, 0.5], ["O", "4i", 0.0776, 0, 0.7475], ["O", "4i", 0.3703, 0, 0.9554], ["O", "4i", 0.3727, 0, 0.5513]], "relaxed_in": "r²SCAN", "starting_structure": "a calculated one, made by putting other elements into a structure from the Materials Project or the Crystallography Open Database and relaxing it with the learned potential PET-OMat"}, "ground_state": {"method": "r²SCAN", "program": "dft", "energy_above_hull_meV_per_atom": 0, "magnetic_order": "antiferromagnetic"}, "notes_on_the_results": {"notes": ["The conductivity would be 4% higher without four-phonon scattering, and 3% lower in the relaxation-time approximation.", "Our own correction for the longest sound waves, which phono3py's mesh samples poorly, gives 10% of the conductivity.", "By the fitted force constants, the lowest optical mode at Γ is 107 cm⁻¹, moving the atoms mostly along b, with 45% of its kinetic energy on Rh, 38% on Pt and 15% on O; and the lowest mode of the waves that double the cell, at q = (0, 0, 1/2), is 65 cm⁻¹, moving the atoms mostly along b, with 74% of its kinetic energy on Pt and 16% on O (12% on O2). A mode can be low because its atoms are heavy, so these shares needn't show which atom is held most loosely.", "A separate calculation of its harmonic spectrum, by frozen waves, found no imaginary mode at its own wavevectors.", "The remaining notes are on the crystal's structure and ground state.", "Without a U, the gap in r²SCAN of a compound with moments on an open d shell can be several times too narrow."]}, "run_times": {"this_property": ["Drawing of randomly displaced supercells: 2 s on 4 vCPUs (Intel Xeon).", "r²SCAN single point, 74 runs (spin-polarised): from 34 s (60 atoms, 32 k-points) to 5.2 min (100 atoms, 48 k-points) on 16 vCPUs (AMD EPYC), summing to 2.0 h.", "phono3py and FourPhonon, phonon Boltzmann transport with three-phonon scattering and randomly sampled four-phonon processes, after a fit of force constants to given forces (10 atoms, 1,050 three-phonon q-points): 7.3 min on 16 vCPUs (AMD EPYC).", "Together these used 34 vCPU-hours."]}}